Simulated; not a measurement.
{"formula": "Y2ScNi9", "space_group": "R-3m", "property": "relaxed structure and formation energy", "method": {"name": "r²SCAN", "program": "dft", "known_error": "On magnetic metals in our tests, it missed measured formation enthalpies by 0.08 eV per atom and volumes by 2% on average. Its competing phases and elements may have used any of our builds. Put on one zero, their energies agreed within 0.13 meV per atom in nine of ten, but about one magnetic run in fifty ended in another state."}, "notes": ["A learned potential took the relaxation's first steps, and DFT finished it. No distortion of lower symmetry was looked for, except any that an order of spins or orbitals brings, so the crystal may be unstable against one.", "The hull is built from a list of measured and predicted phases of these elements, in the same method. Most of those were relaxed by a learned potential and then loosely by DFT, which in a few left the potential's cell as it was.", "In our tests the cohesive energies of 22 transition metals missed by 0.4 eV per atom on average, and a compound carries its elements' errors in proportion.", "The states at the Fermi level are averaged over about 0.1 eV.", "A label such as Ni1 counts that element's sites, in the structure's order.", "The formation energy is relative to hcp Y (ferromagnetic in r²SCAN, unlike the real metal; the moments lower that metal by about 40 meV per Y atom), hcp Sc (ferromagnetic in r²SCAN, unlike the real metal; the moments lower that metal by about 40 meV per Sc atom) and ferromagnetic fcc Ni.", "Our list of phases has no other structure of this formula, so none was compared."], "caution": "Some of these results are doubtful; see the notes after them.", "values": {"formation_energy_eV_per_atom": -0.332, "energy_above_hull_meV_per_atom": 47, "cohesive_energy_eV_per_atom": 4.84, "band_gap_eV": 0.0, "states_at_fermi_level_per_eV_per_atom": 0.71, "unenhanced_sommerfeld_coefficient_mJ_per_K2_per_mol_of_atoms": 1.67, "density_g_per_cm3": 7.56, "volume_Å3_per_atom": 13.75, "magnetic_order": "ferromagnetic", "kind_of_order_is_decided_in_this_method": false, "net_moment_μB_per_formula_unit": 2.06, "dimensions_of_bonding": 3, "is_polar": false, "nearest_neighbours_Å": {"Ni–Ni": 2.39, "Y–Ni": 2.79, "Sc–Ni": 2.81}, "neighbours": {"Y": "12 Ni (6 at 2.79, 3 at 2.90 and 3 at 3.13 Å), 3 Y at 3.15 Å and 1 Sc at 3.31 Å", "Sc": "18 Ni (6 at 2.81 and 12 at 3.11 Å) and 2 Y at 3.31 Å", "Ni1": "6 Ni at 2.52 Å and 6 Y at 2.90 Å [icosahedron]", "Ni2": "9 Ni (6 at 2.39 and 3 at 2.81 Å) and 3 Sc at 2.81 Å", "Ni3": "7 Ni at 2.39 to 2.52 Å, 3 Y (2 at 2.79 and 1 at 3.13 Å) and 2 Sc at 3.11 Å [icosahedron]"}, "lowest_mixture_of_other_formulas": [{"formula": "YNi3", "space_group": "R-3m", "share_of_atoms": 0.5, "formation_energy_eV_per_atom": -0.349, "structure_is_from": "the Materials Project"}, {"formula": "YSc2Ni9", "space_group": "R-3m", "share_of_atoms": 0.5, "formation_energy_eV_per_atom": -0.408, "structure_is_from": "Alexandria"}], "energy_above_that_mixture_meV_per_atom": 47}, "structure": {"cell": {"a": 4.869, "c": 24.111}, "sites": [["Y", "6c", 0, 0, 0.1371], ["Sc", "3a", 0, 0, 0], ["Ni", "3b", 0, 0, 0.5], ["Ni", "6c", 0, 0, 0.3333], ["Ni", "18h", 0.1662, 0.8338, 0.2531]], "relaxed_in": "r²SCAN", "before_relaxation": {"source": "a calculated one from the Alexandria database", "space_group": "R-3m", "cell": {"a": 4.914, "c": 24.36}, "sites": [["Y", "6c", 0, 0, 0.1373], ["Sc", "3a", 0, 0, 0], ["Ni", "3b", 0, 0, 0.5], ["Ni", "6c", 0, 0, 0.3332], ["Ni", "18h", 0.1664, 0.8336, 0.2524]]}}, "notes_on_the_results": {"notes": ["The magnetic order is undecided, since the lowest states are too close to rank with confidence. DFT often gives a metal weak moments that the real one lacks, so this one's may not be real."]}, "run_times": {"relaxation_and_ground_state": ["The learned potential PET-OMat, first guess at the structure, which DFT may not use (12 atoms): 9 s on 4 vCPUs (Intel Xeon).", "r²SCAN single point, 6 runs (12 atoms): from 10 s (256 k-points, light settings) to 81 s (256 k-points, spin-polarised, light settings) on 4 vCPUs, summing to 3.8 min.", "r²SCAN single point, 18 runs (spin-polarised): from 12 s (12 atoms, 256 k-points, light settings) to 53 s (24 atoms, 289 k-points) on 16 vCPUs, summing to 7.2 min.", "r²SCAN relaxation (12 atoms, 256 k-points, spin-polarised, 5 steps): 49 s on 16 vCPUs (Intel Xeon).", "r²SCAN single point, 2 runs (12 atoms, 256 k-points, spin-polarised, light settings): 4.1 to 5.0 min each on 4 vCPUs (AMD EPYC).", "r²SCAN single point, 12 runs (spin-polarised, light settings): from 24 s (24 atoms, 128 k-points) to 5.2 min (12 atoms, 256 k-points) on 16 vCPUs (AMD EPYC), summing to 29 min.", "r²SCAN single point with band energies (12 atoms, 578 k-points, bands at 154 k-points, spin-polarised): 35 s on 16 vCPUs (Intel Xeon).", "Together these used 11 vCPU-hours."]}}